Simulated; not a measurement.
{"material": "Zr5Sb3P", "space_group": "P6_3/mcm (193)", "method": "Plane-wave PAW DFT in our DFT code, on a perfect, fully ordered crystal, which may really be disordered, or stable only at another pressure or temperature. The main method, r²SCAN, relaxed it at 0 K within its space group, and searched its primitive cell for a lower electronic or magnetic state. Its Fermi surface is in r²SCAN, PBEsol, LAK (the meta-GGA of Lebeda, Aschebrock and Kümmel), HSE06 and r²SCAN with spin–orbit coupling, all from that structure and any moments, with no further search. Spin–orbit coupling is left out unless it's named. The interpolated bands were cut into sheets at a row of energies, for a thermal mean at 295 K, and Chambers's formula was summed over the electrons' semiclassical orbits on them, without magnetic breakdown. Except in any section on phonons, the scattering isn't calculated. Every state is assumed to have either the same mean free path λ or the same relaxation time, whose size then cancels from the weak-field Hall coefficient. In r²SCAN, PBEsol, LAK, HSE06 and r²SCAN with spin–orbit coupling the sheets are the program's coarser ones, since the run with the usual ones failed. The Hall tensors for assumed scattering in r²SCAN, PBEsol, LAK, HSE06 and r²SCAN with spin–orbit coupling, at 295 K, and any bands' parts of them, come instead from further runs, in which our own code summed the weak-field limit of Chambers's formula over the sheets' triangles, with no orbits. Those sheets were cut at the usual accuracy, though in PBEsol, LAK and r²SCAN with spin–orbit coupling without the program's optional refinement.", "definitions": "The Hall tensor R is that of E = (R B) × J, and is negative for electrons. Its mean is a third of its trace. The Hall density is 1/|eR|, from that mean, and counts the carriers only for a single round pocket. ρλ is the resistivity times an equal path, and its mean is that of the mean conductivity. The Hall mobility is the size of the mean R over the mean resistivity, so in an anisotropic metal it mixes directions. It's left out where the anisotropy is extreme, or puts it above the mobility for every choice of axes. The ballistic conductance is per area of the named plane. x lies along a, y in the plane of a and b, and z at right angles to both.", "tests": "Our tests, as shares of a Hall tensor's largest component (or of 0.5e-10 m³/C, if that is more), for assumed scattering: in the main method, finer meshes and sheets moved about 4,000 metals' tensors at 0 K by a median 0.3%, about one in 100 by over 10%, and the worst by 56%. Our own sum over the triangles stands in for the orbits where the usual sheets failed, where ρλ differs over tenfold between directions, or where the tensors at 0 and 295 K lie very far apart. In PBEsol, VASP with BoltzTraP2 repeated 131 cells of up to 8 atoms within a median 2.5% for equal paths and 5% for equal times, though a tenth were over about 20% off, and the worst 73%. The finer settings moved the mean transverse magnetoresistance at 100 T nm by a median 0.3% of itself and up to 20%, where it's over 0.001%. HSE06's k-mesh is twice as coarse as the others', and neither it nor the phonons' meshes were tested.", "lab_check": "Our Hall coefficients missed their lab check, which was fixed beforehand for equal paths. In 15 nonmagnetic compounds at room temperature, two of them silicides and none an aluminide, the main method's differed from the measured ones by a median 59%, with one sign wrong, and 5 of 14 elements' signs were wrong too. For equal times the compounds' differed by 57%, with no sign wrong. With the phonons' own scattering they differed by 39%, with no sign wrong, in the 14 that gave a value. Most of the measurements are of films or were read off figures, and three doubtful ones were left out. Other studies of three of our worst misses, which we looked for only afterwards, differ from those used by up to tenfold and lie nearer to ours, so these figures may overstate our errors up to twofold.", "series": ["Crystals in P6_3/mcm with 6 Sb, 4+6 Zr and 2 X in the primitive cell: Hall coefficients"], "doubts": ["Some of these results are doubtful; see the notes after them."], "with_the_phonons'_scattering": "Its phonons weren't calculated, so its stability is unchecked too.", "Hall_coefficient_at_295_K_for_assumed_scattering_1e-10_m3_C": {"r²SCAN": {"equal_mean_free_paths": {"field along a": -3.15, "field along c": -10.8, "mean": -5.7}, "equal_relaxation_times": {"field along a": -5.91, "field along c": -14.3, "mean": -8.71}}, "PBEsol": {"equal_mean_free_paths": {"field along a": -4.64, "field along c": -10.5, "mean": -6.61}, "equal_relaxation_times": {"field along a": -6.93, "field along c": -15.8, "mean": -9.88}}, "LAK": {"equal_mean_free_paths": {"field along a": -2.46, "field along c": -10.4, "mean": -5.11}, "equal_relaxation_times": {"field along a": -6.02, "field along c": -14.3, "mean": -8.79}}, "HSE06": {"equal_mean_free_paths": {"field along a": -1.95, "field along c": -9.6, "mean": -4.5}, "equal_relaxation_times": {"field along a": -4.38, "field along c": -13.2, "mean": -7.31}}, "r²SCAN with spin–orbit coupling": {"equal_mean_free_paths": {"field along a": -3.18, "field along c": -12.0, "mean": -6.11}, "equal_relaxation_times": {"field along a": -6.13, "field along c": -16.2, "mean": -9.49}}}, "its_mean_for_equal_paths": {"sign": "All 5 methods with a value have it negative, though they share that assumption.", "range_across_methods_1e-10_m3_C": 2.11, "as_percent_of_their_mean_size": 38.0}, "from_that_mean": {"r²SCAN": {"sign": "as of electrons", "Hall_density_1e22_per_cm3": 1.09, "Hall_density_per_atom": 0.23, "Hall_mobility_for_each_nm_of_path_cm2_V_s": 2.94}, "PBEsol": {"sign": "as of electrons", "Hall_density_1e22_per_cm3": 0.944, "Hall_density_per_atom": 0.198, "Hall_mobility_for_each_nm_of_path_cm2_V_s": 3.46}, "LAK": {"sign": "as of electrons", "Hall_density_1e22_per_cm3": 1.22, "Hall_density_per_atom": 0.257, "Hall_mobility_for_each_nm_of_path_cm2_V_s": 2.56}, "HSE06": {"sign": "as of electrons", "Hall_density_1e22_per_cm3": 1.39, "Hall_density_per_atom": 0.291, "Hall_mobility_for_each_nm_of_path_cm2_V_s": 2.2}, "r²SCAN with spin–orbit coupling": {"sign": "as of electrons", "Hall_density_1e22_per_cm3": 1.02, "Hall_density_per_atom": 0.215, "Hall_mobility_for_each_nm_of_path_cm2_V_s": 2.94}}, "by_band_in_r²SCAN_for_equal_paths": {"about": "The bands near the Fermi level, upwards in energy, but for those with next to no part. Two that a screw axis sticks together on a face of the zone count as one.", "bands": [{"percent_of_the_conductivity": 0.0, "part_of_the_mean_Hall_coefficient_1e-10_m3_C": 0.02}, {"percent_of_the_conductivity": 46.9, "part_of_the_mean_Hall_coefficient_1e-10_m3_C": 3.04}, {"percent_of_the_conductivity": 48.3, "part_of_the_mean_Hall_coefficient_1e-10_m3_C": -7.52}, {"percent_of_the_conductivity": 4.8, "part_of_the_mean_Hall_coefficient_1e-10_m3_C": -1.24}]}, "magnetoresistance": {"about": "The rise of the resistivity in a field, in % and to no finer than 0.001, for equal paths. It depends only on the field times the path. A mean is over fields and currents along x, y and z. These values have no lab check.", "transverse_mean": {"r²SCAN": {"100 T nm": 3.7, "1000 T nm": 87.0}, "PBEsol": {"100 T nm": 4.1, "1000 T nm": 91.0}, "LAK": {"100 T nm": 3.8, "1000 T nm": 91.0}, "HSE06": {"100 T nm": 3.3, "1000 T nm": 83.0}, "r²SCAN with spin–orbit coupling": {"100 T nm": 3.2, "1000 T nm": 87.0}}, "longitudinal_mean": {"r²SCAN": {"100 T nm": 2.3, "1000 T nm": 35.0}, "PBEsol": {"100 T nm": 2.5, "1000 T nm": 36.0}, "LAK": {"100 T nm": 2.3, "1000 T nm": 35.0}, "HSE06": {"100 T nm": 2.0, "1000 T nm": 32.0}, "r²SCAN with spin–orbit coupling": {"100 T nm": 1.7, "1000 T nm": 29.0}}, "in_r²SCAN_at_100_T_nm": {"field along x": {"current along x": 2.7, "current along y": 5.0, "current along z": 3.5}, "field along y": {"current along x": 4.9, "current along y": 2.8, "current along z": 3.6}, "field along z": {"current along x": 2.6, "current along y": 2.6, "current along z": 1.4}}}, "Fermi_surface": {"r²SCAN": {"rho_lambda_1e-16_ohm_m2": {"along a": 23.7, "along c": 14.2, "mean": 19.4}, "mean_speed_1e5_m_s": 3.47, "ballistic_conductance_1e15_S_m2": {"(0001)": 0.467, "(10-10)": 0.338, "(11-20)": 0.34, "(10-11)": 0.424}}, "PBEsol": {"rho_lambda_1e-16_ohm_m2": {"along a": 24.7, "along c": 13.1, "mean": 19.1}, "mean_speed_1e5_m_s": 3.26, "ballistic_conductance_1e15_S_m2": {"(0001)": 0.494, "(10-10)": 0.331, "(11-20)": 0.333, "(10-11)": 0.44}}, "LAK": {"rho_lambda_1e-16_ohm_m2": {"along a": 23.5, "along c": 15.3, "mean": 19.9}, "mean_speed_1e5_m_s": 3.46, "ballistic_conductance_1e15_S_m2": {"(0001)": 0.441, "(10-10)": 0.335, "(11-20)": 0.337, "(10-11)": 0.407}}, "HSE06": {"rho_lambda_1e-16_ohm_m2": {"along a": 23.8, "along c": 16.0, "mean": 20.5}, "mean_speed_1e5_m_s": 4.08, "ballistic_conductance_1e15_S_m2": {"(0001)": 0.423, "(10-10)": 0.329, "(11-20)": 0.331, "(10-11)": 0.394}}, "r²SCAN with spin–orbit coupling": {"rho_lambda_1e-16_ohm_m2": {"along a": 25.2, "along c": 15.3, "mean": 20.8}, "mean_speed_1e5_m_s": 3.31, "ballistic_conductance_1e15_S_m2": {"(0001)": 0.431, "(10-10)": 0.316, "(11-20)": 0.317, "(10-11)": 0.396}}}, "at_0_K": {"Hall_coefficient_1e-10_m3_C": {"r²SCAN": {"equal_mean_free_paths": {"field along a": -2.18, "field along c": -12.7, "mean": -5.69}, "equal_relaxation_times": {"field along a": -5.55, "field along c": -16.4, "mean": -9.15}}}, "largest_change_of_a_component_with_finer_meshes_and_sheets_in_r²SCAN": {"equal_mean_free_paths": {"1e-10_m3_C": 0.011, "percent_of_the_largest_component": 0.1}, "equal_relaxation_times": {"1e-10_m3_C": 0.004, "percent_of_the_largest_component": 0.0}}}, "copper_calculated_likewise": {"Hall_coefficient_at_295_K_1e-10_m3_C": {"with_the_phonons'_scattering": {"r²SCAN": -0.399, "PBEsol": -0.389, "RPBE": -0.477}, "equal_mean_free_paths": {"r²SCAN": -0.357, "PBEsol": -0.358, "LAK": -0.35, "HSE06": -0.375}, "equal_relaxation_times": {"r²SCAN": -0.452, "PBEsol": -0.453, "LAK": -0.444, "HSE06": -0.472}}, "transverse_magnetoresistance_at_100_T_nm_percent": {"r²SCAN": 0.027, "PBEsol": 0.027, "LAK": 0.027, "HSE06": 0.028}}, "structure_in_r²SCAN": {"conventional_cell": {"lengths_A": [8.5177, 8.5177, 6.021], "angles_deg": [90.0, 90.0, 120.0]}, "primitive_vectors_A": [[8.5177, 0.0, 0.0], [-4.2589, 7.3766, 0.0], [0.0, 0.0, 6.021]], "fractional_sites": [["Zr", 0.3333, 0.6667, 0.0], ["Zr", 0.6667, 0.3333, 0.5], ["Zr", 0.6667, 0.3333, 0.0], ["Zr", 0.3333, 0.6667, 0.5], ["Zr", 0.2504, 0.0, 0.25], ["Zr", 0.0, 0.2504, 0.25], ["Zr", 0.7496, 0.7496, 0.25], ["Zr", 0.7496, 0.0, 0.75], ["Zr", 0.0, 0.7496, 0.75], ["Zr", 0.2504, 0.2504, 0.75], ["Sb", 0.6003, 0.0, 0.25], ["Sb", 0.0, 0.6003, 0.25], ["Sb", 0.3997, 0.3997, 0.25], ["Sb", 0.3997, 0.0, 0.75], ["Sb", 0.0, 0.3997, 0.75], ["Sb", 0.6003, 0.6003, 0.75], ["P", 0.0, 0.0, 0.0], ["P", 0.0, 0.0, 0.5]]}, "notes_on_the_results": {"doubts": ["In HSE06 the program warned of a possible lower state, with a gap or unpaired spins, though true metals can get that warning too. None was searched for."]}, "run_times": ["r²SCAN relaxation of the crystal, with a search for lower electronic states, in our DFT code (18 atoms): 305 s on 32 vCPUs (Intel Xeon).", "r²SCAN Fermi sheets at 295 K, with their orbits in a magnetic field, in our DFT code, in which at least one calculation stopped for want of memory: 60 s on 16 vCPUs (AMD EPYC).", "r²SCAN Fermi sheets at 295 K, with their orbits in a magnetic field, in our DFT code (18 atoms): 66 s on 16 vCPUs (AMD EPYC).", "r²SCAN Fermi sheets at 0 K, with their orbits in a magnetic field, in our DFT code, 2 runs (18 atoms): 40 to 69 s each on 16 vCPUs (AMD EPYC).", "PBEsol Fermi sheets at 295 K, with their orbits in a magnetic field, in our DFT code, in which at least one calculation stopped for want of memory: 142 s on 16 vCPUs (Intel Xeon).", "PBEsol Fermi sheets at 295 K, with their orbits in a magnetic field, in our DFT code (18 atoms): 57 s on 16 vCPUs (Intel Xeon).", "LAK Fermi sheets at 295 K, with their orbits in a magnetic field, in our DFT code, in which at least one calculation stopped for want of memory: 140 s on 16 vCPUs (Intel Xeon).", "LAK Fermi sheets at 295 K, with their orbits in a magnetic field, in our DFT code (18 atoms): 74 s on 16 vCPUs (AMD EPYC).", "HSE06 Fermi sheets at 295 K, with their orbits in a magnetic field, in our DFT code, in which at least one calculation stopped for want of memory: 151 s on 16 vCPUs (Intel Xeon).", "HSE06 Fermi sheets at 295 K, with their orbits in a magnetic field, in our DFT code (18 atoms): 55 s on 16 vCPUs (AMD EPYC).", "r²SCAN with spin–orbit coupling Fermi sheets at 295 K, with their orbits in a magnetic field, in our DFT code, in which at least one calculation stopped for want of memory: 214 s on 16 vCPUs (AMD EPYC).", "r²SCAN with spin–orbit coupling Fermi sheets at 295 K, with their orbits in a magnetic field, in our DFT code (18 atoms): 134 s on 16 vCPUs (AMD EPYC 9755).", "r²SCAN Fermi sheets at 295 K, for the sum over their triangles, in our DFT code (18 atoms): 362 s on 16 vCPUs (Intel Xeon 6975P-C).", "PBEsol Fermi sheets at 295 K, for the sum over their triangles, in our DFT code (18 atoms): 113 s on 16 vCPUs (Intel Xeon).", "LAK Fermi sheets at 295 K, for the sum over their triangles, in our DFT code (18 atoms): 45 s on 16 vCPUs (AMD EPYC).", "HSE06 Fermi sheets at 295 K, for the sum over their triangles, in our DFT code (18 atoms): 1,191 s on 16 vCPUs (Intel Xeon).", "r²SCAN with spin–orbit coupling Fermi sheets at 295 K, for the sum over their triangles, in our DFT code (18 atoms): 181 s on 16 vCPUs (Intel Xeon)."]}